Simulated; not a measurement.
{"formula": "K3EuSi2O7", "space_group": "P6_3/mmc", "property": "band gap", "method": {"name": "HSE06, without phonons or spin–orbit coupling", "program": "dft", "known_error": "We have no test on trivalent europium, whose empty 4f level may set the gap, and in our tests on three chalcogenides of divalent europium, whose gaps start from 4f levels, HSE06 was 1 to 1.5 eV narrower than the measured gap."}, "notes": ["HSE06 with spin–orbit coupling isn't set up here for magnets.", "Spin–orbit coupling, which is left out, splits a partly filled f shell, and may change this gap markedly.", "The remaining notes are on the crystal's structure and ground state.", "r²SCAN puts Eu's filled 4f levels too high, which narrows the gap of a compound of divalent Eu or closes it, and its volume can be 5% too small. It also binds trivalent Eu too weakly, by about 0.6 eV for each Eu atom beyond its usual error, in our test against measurement.", "r²SCAN can choose the wrong magnetic order, or give one to a crystal that really has none."], "caution": "The crystal's structure or ground state is in some doubt; see the notes after the results.", "values": {"band_gap_eV": 3.51, "gap_type": "direct", "valence_top_at": "Γ", "conduction_bottom_at": "Γ", "least_direct_gap_eV": 3.51, "band_gap_with_spin_orbit_eV": null}, "structure": {"cell": {"a": 5.842, "c": 14.221}, "sites": [["K", "2b", 0, 0, 0.25], ["K", "4f", "1/3", "2/3", 0.587], ["Eu", "2a", 0, 0, 0], ["Si", "4f", "1/3", "2/3", 0.1341], ["O", "2c", "1/3", "2/3", 0.25], ["O", "12k", 0.1812, 0.3624, 0.0981]], "relaxed_in": "r²SCAN", "starting_structure": "a guess, made by putting other elements into another crystal's structure, and relaxing or resizing it with learned potentials"}, "ground_state": {"method": "r²SCAN", "program": "dft", "energy_above_hull_meV_per_atom": 0, "band_gap_eV": 0.66, "magnetic_order": "ferromagnetic", "kind_of_order_is_decided_in_this_method": false}, "notes_on_the_results": {"notes": ["Both edges belong to the majority spin.", "The remaining notes are on the crystal's structure and ground state.", "Its Eu has a moment of about 6 μB, which marks it as trivalent, or nearly so. The real trivalent ion has no moment in its ground state, since its orbital moment, which is left out here, cancels its spin. r²SCAN also puts its one empty majority-spin 4f level at or just above the Fermi level, which closes any real gap or makes it far too narrow.", "The magnetic order is undecided, since the lowest states are too close to rank with confidence.", "The gap depends on the order: in r²SCAN and on the same k-points, another state, with opposed spins and no net moment, has a gap that is 0.06 eV wider."]}, "run_times": {"this_property": ["HSE06 single point with band energies (26 atoms, 32 k-points, bands at 3 k-points, spin-polarised): 1.8 min on 16 vCPUs (Intel Xeon)."]}}